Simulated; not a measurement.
{"material": "amorphous Mg₀.₇Si₀.₃O₀.₉₅N₀.₂₄ on GaN", "family": "amorphous insulators on GaN and silicon carbide", "design": {"channel": "GaN", "host": "Mg", "guest": "Si", "share": 0.3, "nitrogen": 0.2}, "what": "one cell of amorphous Mg₀.₇Si₀.₃O₀.₉₅N₀.₂₄", "formula": "Mg42N14O57Si18", "method": "Quenched from the melt with the learned potential PET-MAD, which also gave the vibrations, and relaxed with its cell in r²SCAN (our DFT code). The gap with vibrations is from one snapshot, so its difference from the gap at rest is noisy. A gap is at Γ. It passes over one filled level for every 20 anions, and up to as many empty ones that are spread over fewer than ten atoms. The optical permittivity is from r²SCAN in VASP.", "check_against_measurements": {"summary": "Barriers for holes were compared with 18 photoemission values from three groups, mostly of simple oxides on GaN. A change of insulator within one group's values was 0.63 eV off, against 1.03 eV for predicting no change, but among the metal oxides alone it was hardly better than predicting no change. Barriers for electrons failed the same check (1.6 eV off, no better than no change), and oxynitrides, the interface's own dipole and the other properties are unchecked.", "properties": {"barrier for holes": {"bar": "missed, with an error in a change of 0.63 eV, where 0.5 was allowed and predicting no change gives 1.03", "least_change_taken_as_resolved": "0.65 eV"}}, "failed": {"barrier for electrons": "an error in a change of 1.63 eV, against a bar of 0.50 and 1.60 for predicting no change"}}, "known_limit": "Against 12 measured cases on GaN and SiC, ten of this method's conduction edges were within about 0.8 eV, as often high as low. MgO's was about 3 eV too low, and that of an oxide of Al and Ti 1.5 eV too high. So a change in the barrier for electrons between insulators was no better than predicting none.", "caveats": ["By our own rule, a cell is partly crystallised if its cations' strongest Bragg peak is over half a perfect crystal's. Glassy ones have 0.15 to 0.4 of it, and some lie between.", "The hybrid's gaps of these glasses can miss those of real films by about 2 eV either way. Silica's is 9.9 eV against a measured 8.9 (Afanas'ev and Stesmans, 2000), and MgO's barriers on GaN are 2.3 eV for holes and 0.1 for electrons, against a measured 1.2 and 2.8 (Supardan and colleagues, 2019)."], "quench_ps": 13.8, "partly_crystallised": false, "density_g_cm3": 2.84, "optical_permittivity_zz": 2.964, "gap_ev": {"r2scan": 2.616, "hse06": 3.443, "dielectric_dependent_pbe0": 4.913, "dielectric_dependent_pbe0_with_vibrations": 4.673}, "cations": {"Mg": {"anions_around": 4.667, "median_bond_angstrom": 2.069}, "Si": {"anions_around": 4.0, "median_bond_angstrom": 1.659}}, "largest_force_left_ev_angstrom": 0.018, "structure_from_learned_potential": {"lattice_angstrom": [[11.572, 0.0, 0.0], [0.0, 11.572, 0.0], [0.0, 0.0, 11.572]], "sites_fractional": [["Si", 0.5093, 0.0868, 0.2289], ["O", 0.8859, 0.5054, 0.9444], ["Mg", 0.5998, 0.9114, 0.6497], ["Mg", 0.8592, 0.0798, 0.8868], ["O", 0.0072, 0.7424, 0.4608], ["O", 0.7498, 0.7195, 0.3841], ["Mg", 0.8542, 0.6889, 0.5088], ["O", 0.2128, 0.688, 0.6745], ["N", 0.158, 0.449, 0.1099], ["O", 0.9473, 0.9138, 0.8552], ["Si", 0.0435, 0.2944, 0.3339], ["Si", 0.0636, 0.0768, 0.1813], ["Mg", 0.5513, 0.6161, 0.1561], ["N", 0.6476, 0.5246, 0.5986], ["O", 0.9762, 0.2065, 0.6653], ["O", 0.3042, 0.0539, 0.4494], ["Mg", 0.7008, 0.7914, 0.2388], ["Mg", 0.3322, 0.6914, 0.3175], ["O", 0.4173, 0.2167, 0.9469], ["O", 0.8766, 0.9711, 0.4844], ["Si", 0.0887, 0.2014, 0.9593], ["Mg", 0.8274, 0.2817, 0.4037], ["Mg", 0.1464, 0.7805, 0.1558], ["N", 0.8698, 0.5173, 0.4695], ["Si", 0.757, 0.997, 0.4143], ["Mg", 0.8743, 0.6285, 0.0688], ["Mg", 0.2802, 0.9936, 0.098], ["N", 0.4073, 0.9327, 0.9932], ["O", 0.6191, 0.617, 0.8046], ["O", 0.0305, 0.712, 0.8219], ["Mg", 0.4964, 0.508, 0.7538], ["Mg", 0.5188, 0.0843, 0.9947], ["O", 0.2283, 0.44, 0.7093], ["N", 0.5027, 0.3237, 0.7457], ["Mg", 0.9104, 0.5837, 0.7951], ["O", 0.7461, 0.011, 0.7394], ["O", 0.5438, 0.0596, 0.816], ["O", 0.4029, 0.3378, 0.5157], ["O", 0.7401, 0.1354, 0.4005], ["Mg", 0.2665, 0.0304, 0.6164], ["O", 0.4035, 0.5238, 0.3767], ["O", 0.0071, 0.7657, 0.0481], ["O", 0.1894, 0.5338, 0.5172], ["N", 0.3797, 0.4501, 0.9022], ["O", 0.5839, 0.1653, 0.1413], ["Si", 0.3866, 0.7901, 0.961], ["Mg", 0.7505, 0.0381, 0.1468], ["Mg", 0.2783, 0.5571, 0.0395], ["O", 0.9573, 0.5548, 0.205], ["O", 0.5355, 0.1687, 0.587], ["Mg", 0.6068, 0.2334, 0.4425], ["Mg", 0.6371, 0.196, 0.7314], ["Mg", 0.3312, 0.179, 0.3427], ["O", 0.1594, 0.6394, 0.2609], ["Mg", 0.2694, 0.4245, 0.4206], ["Mg", 0.2456, 0.923, 0.3549], ["Mg", 0.8105, 0.8419, 0.7683], ["O", 0.5762, 0.7457, 0.6069], ["O", 0.0188, 0.123, 0.8702], ["Si", 0.659, 0.9843, 0.8543], ["O", 0.9238, 0.3131, 0.2531], ["Si", 0.9003, 0.2496, 0.1271], ["O", 0.9893, 0.2266, 0.4421], ["N", 0.157, 0.1251, 0.065], ["O", 0.9524, 0.4161, 0.732], ["Mg", 0.0994, 0.3182, 0.709], ["Mg", 0.3866, 0.7616, 0.6255], ["O", 0.5429, 0.4423, 0.1998], ["O", 0.6372, 0.9422, 0.4778], ["N", 0.673, 0.3877, 0.4089], ["Mg", 0.4709, 0.0294, 0.4919], ["Mg", 0.6588, 0.7117, 0.9513], ["O", 0.3738, 0.7731, 0.8195], ["Mg", 0.7712, 0.3781, 0.9322], ["Mg", 0.6205, 0.325, 0.1199], ["N", 0.7176, 0.6588, 0.1288], ["O", 0.4946, 0.7227, 0.0254], ["O", 0.372, 0.0938, 0.1966], ["O", 0.1028, 0.9676, 0.608], ["O", 0.429, 0.9348, 0.6328], ["Si", 0.257, 0.5611, 0.6324], ["Si", 0.9616, 0.787, 0.9192], ["O", 0.3119, 0.1956, 0.6689], ["Mg", 0.9581, 0.878, 0.3554], ["O", 0.3752, 0.5709, 0.1717], ["Mg", 0.8012, 0.569, 0.298], ["Mg", 0.4635, 0.8442, 0.165], ["N", 0.7128, 0.0281, 0.9772], ["Si", 0.4308, 0.2606, 0.6317], ["Si", 0.4156, 0.4614, 0.2489], ["Si", 0.6604, 0.6476, 0.6731], ["O", 0.796, 0.7002, 0.6723], ["Mg", 0.1979, 0.6983, 0.8431], ["O", 0.2481, 0.0137, 0.7942], ["O", 0.7879, 0.9358, 0.2874], ["Mg", 0.223, 0.2912, 0.1451], ["Mg", 0.1374, 0.7963, 0.5539], ["O", 0.3403, 0.3403, 0.2668], ["Mg", 0.2959, 0.1669, 0.8381], ["Si", 0.8771, 0.3011, 0.699], ["Mg", 0.9899, 0.0848, 0.543], ["O", 0.7799, 0.2991, 0.0833], ["O", 0.302, 0.8447, 0.2132], ["N", 0.1065, 0.4228, 0.3435], ["O", 0.1672, 0.5352, 0.894], ["Mg", 0.5982, 0.7651, 0.4368], ["Si", 0.7484, 0.4529, 0.517], ["O", 0.5716, 0.963, 0.2134], ["Mg", 0.4017, 0.9467, 0.8065], ["O", 0.3968, 0.574, 0.6294], ["O", 0.9912, 0.2901, 0.0219], ["O", 0.2889, 0.7915, 0.4656], ["O", 0.5023, 0.1376, 0.3589], ["N", 0.922, 0.1079, 0.1455], ["Mg", 0.0394, 0.5635, 0.4406], ["O", 0.5985, 0.3625, 0.954], ["O", 0.637, 0.8487, 0.8217], ["N", 0.0919, 0.9509, 0.25], ["Mg", 0.0408, 0.4516, 0.9837], ["O", 0.7926, 0.255, 0.8054], ["O", 0.2611, 0.7299, 0.0031], ["Mg", 0.5197, 0.4706, 0.4876], ["Si", 0.0959, 0.5159, 0.2219], ["Si", 0.4744, 0.3346, 0.8935], ["O", 0.8305, 0.734, 0.9076], ["O", 0.52, 0.7377, 0.2886], ["Mg", 0.0832, 0.9935, 0.7797], ["Si", 0.2449, 0.4249, 0.8542], ["N", 0.1729, 0.2951, 0.8752], ["O", 0.1275, 0.1981, 0.2675], ["O", 0.7877, 0.3225, 0.5915]]}, "structure_after_r2scan": {"lattice_angstrom": [[11.27, -0.031, 0.0], [-0.031, 11.489, 0.127], [0.0, 0.127, 11.897]], "sites_fractional": [["Si", 0.5003, 0.1017, 0.2311], ["O", 0.8926, 0.5044, 0.94], ["Mg", 0.6016, 0.9115, 0.6459], ["Mg", 0.8813, 0.0452, 0.9598], ["O", 0.0126, 0.7509, 0.4502], ["O", 0.7417, 0.7223, 0.3961], ["Mg", 0.8586, 0.6958, 0.5093], ["O", 0.2092, 0.6839, 0.6742], ["N", 0.1977, 0.4312, 0.1084], ["O", 0.9473, 0.9147, 0.8648], ["Si", 0.0467, 0.2848, 0.3271], ["Si", 0.063, 0.0737, 0.1754], ["Mg", 0.5582, 0.6166, 0.1574], ["N", 0.6591, 0.5246, 0.6085], ["O", 0.9817, 0.1894, 0.6663], ["O", 0.2914, 0.049, 0.4497], ["Mg", 0.7088, 0.783, 0.2471], ["Mg", 0.3388, 0.689, 0.3159], ["O", 0.4119, 0.2293, 0.9677], ["O", 0.8716, 0.9756, 0.477], ["Si", 0.0915, 0.2024, 0.9591], ["Mg", 0.8283, 0.284, 0.4066], ["Mg", 0.1443, 0.7658, 0.1544], ["N", 0.8782, 0.5252, 0.4685], ["Si", 0.7488, 0.0039, 0.4103], ["Mg", 0.8727, 0.6166, 0.0712], ["Mg", 0.2739, 0.9864, 0.104], ["N", 0.4018, 0.9299, 0.9989], ["O", 0.6107, 0.6281, 0.7939], ["O", 0.0261, 0.7139, 0.8231], ["Mg", 0.4982, 0.5069, 0.7498], ["Mg", 0.514, 0.083, 0.0026], ["O", 0.2301, 0.442, 0.7124], ["N", 0.487, 0.3158, 0.7545], ["Mg", 0.9795, 0.5469, 0.8059], ["O", 0.7257, 0.0213, 0.7328], ["O", 0.5284, 0.073, 0.829], ["O", 0.4061, 0.3509, 0.5245], ["O", 0.7294, 0.143, 0.3943], ["Mg", 0.2612, 0.0296, 0.6187], ["O", 0.4099, 0.5274, 0.3778], ["O", 0.0045, 0.7597, 0.0457], ["O", 0.1884, 0.5298, 0.5168], ["N", 0.3758, 0.4606, 0.8982], ["O", 0.5851, 0.1756, 0.146], ["Si", 0.3826, 0.7887, 0.9653], ["Mg", 0.7285, 0.0444, 0.1518], ["Mg", 0.3065, 0.5506, 0.0385], ["O", 0.9927, 0.5284, 0.1604], ["O", 0.5276, 0.1738, 0.5877], ["Mg", 0.5923, 0.2478, 0.4387], ["Mg", 0.6359, 0.1951, 0.7296], ["Mg", 0.3059, 0.174, 0.339], ["O", 0.1662, 0.6264, 0.2652], ["Mg", 0.2741, 0.4225, 0.4241], ["Mg", 0.2392, 0.9146, 0.3547], ["Mg", 0.8073, 0.8507, 0.7721], ["O", 0.5652, 0.7465, 0.5986], ["O", 0.0057, 0.1291, 0.8804], ["Si", 0.6506, 0.9949, 0.8536], ["O", 0.9217, 0.3008, 0.2505], ["Si", 0.9013, 0.2496, 0.1228], ["O", 0.9942, 0.2212, 0.4383], ["N", 0.1565, 0.1172, 0.061], ["O", 0.9764, 0.4011, 0.7222], ["Mg", 0.1232, 0.2951, 0.6998], ["Mg", 0.3854, 0.7622, 0.6179], ["O", 0.5524, 0.4392, 0.2056], ["O", 0.6277, 0.9491, 0.4751], ["N", 0.6754, 0.4022, 0.4156], ["Mg", 0.464, 0.0349, 0.4929], ["Mg", 0.6445, 0.7203, 0.9272], ["O", 0.366, 0.7733, 0.828], ["Mg", 0.7764, 0.3795, 0.9199], ["Mg", 0.6232, 0.3346, 0.1089], ["N", 0.7307, 0.6404, 0.1598], ["O", 0.4977, 0.719, 0.0235], ["O", 0.3618, 0.1107, 0.1893], ["O", 0.0975, 0.9619, 0.613], ["O", 0.4241, 0.9386, 0.6356], ["Si", 0.2557, 0.5585, 0.6295], ["Si", 0.955, 0.7813, 0.9209], ["O", 0.2927, 0.2042, 0.6595], ["Mg", 0.9535, 0.8838, 0.3511], ["O", 0.3862, 0.5727, 0.1782], ["Mg", 0.7632, 0.5582, 0.3199], ["Mg", 0.4645, 0.8466, 0.1626], ["N", 0.7031, 0.0231, 0.98], ["Si", 0.4229, 0.2654, 0.6339], ["Si", 0.4232, 0.46, 0.2566], ["Si", 0.6599, 0.6561, 0.6672], ["O", 0.7844, 0.7327, 0.6593], ["Mg", 0.1988, 0.6981, 0.8431], ["O", 0.245, 0.021, 0.7925], ["O", 0.7778, 0.9407, 0.288], ["Mg", 0.2692, 0.2671, 0.1217], ["Mg", 0.1349, 0.7973, 0.5553], ["O", 0.3496, 0.3377, 0.2795], ["Mg", 0.3126, 0.1682, 0.8354], ["Si", 0.8869, 0.2941, 0.6945], ["Mg", 0.9895, 0.0807, 0.5402], ["O", 0.783, 0.3031, 0.0727], ["O", 0.3002, 0.8409, 0.2155], ["N", 0.1131, 0.413, 0.3377], ["O", 0.1451, 0.5286, 0.8877], ["Mg", 0.5884, 0.7776, 0.4344], ["Si", 0.7594, 0.4558, 0.5238], ["O", 0.558, 0.9759, 0.2136], ["Mg", 0.3987, 0.9434, 0.8073], ["O", 0.3991, 0.5745, 0.6244], ["O", 0.0025, 0.2932, 0.0295], ["O", 0.2929, 0.7884, 0.4656], ["O", 0.4884, 0.1438, 0.359], ["N", 0.916, 0.103, 0.132], ["Mg", 0.0479, 0.5697, 0.4209], ["O", 0.5983, 0.376, 0.9483], ["O", 0.6205, 0.8595, 0.82], ["N", 0.0882, 0.9468, 0.2446], ["Mg", 0.0443, 0.4584, 0.0165], ["O", 0.7854, 0.2721, 0.7908], ["O", 0.259, 0.7189, 0.0073], ["Mg", 0.5214, 0.4862, 0.4986], ["Si", 0.1242, 0.4969, 0.2135], ["Si", 0.4694, 0.3422, 0.8975], ["O", 0.8161, 0.7439, 0.9151], ["O", 0.5245, 0.7439, 0.2842], ["Mg", 0.0714, 0.01, 0.7777], ["Si", 0.2368, 0.4251, 0.8543], ["N", 0.1809, 0.2874, 0.872], ["O", 0.1278, 0.1868, 0.2618], ["O", 0.8049, 0.3212, 0.5816]]}, "run_times": ["r²SCAN and HSE06 on the channel's crystal in our DFT code (4 atoms): 11 s on 16 vCPUs (Intel Xeon).", "melt, quench and vibrations of the glass with PET-MAD, 6 runs (131 atoms): 1,173 to 3,138 s each on 4 vCPUs (AMD EPYC, Intel Xeon).", "r²SCAN relaxation of the glass in our DFT code, 6 runs (131 atoms): 105 to 505 s each on 16 vCPUs (AMD EPYC, Intel Xeon).", "levels of the glass in our DFT code, once with HSE06 and twice with dielectric-dependent PBE0, 6 runs (131 atoms): 278 to 562 s each on 16 vCPUs (AMD EPYC, Intel Xeon).", "melt and quench of the insulator on the channel with PET-MAD, 10 runs (314 atoms): 866 to 1,285 s each on 16 vCPUs (AMD EPYC, Intel Xeon).", "r²SCAN relaxation of the stack in our DFT code, 10 runs (404 atoms): 358 to 999 s each on 16 vCPUs (AMD EPYC, Intel Xeon)."]}